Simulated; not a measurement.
{"formula": "Ti6FeCo", "space_group": "I4/mmm", "property": "magnetic ground state among collinear orders", "method": {"name": "r²SCAN", "program": "dft", "known_error": "On metals of V to Ni other than oxides and halides in our tests, it told rightly whether a magnet has a net moment or is an antiferromagnet in 82 of 96, made strong magnets' net moments 14% too large on average, and gave moments to 13 of 22 that have no magnetic order. Its competing phases and elements may have used any of our builds. Put on one zero, their energies agreed within 0.13 meV per atom in nine of ten, but about one magnetic run in fifty ended in another state."}, "notes": ["The moments are spins alone, and a site's is that within a sphere whose radius is about 0.4 of its atom's shortest bond.", "A label such as Ti2 counts that element's sites, in the structure's order.", "The polarisation is averaged over about 0.1 eV.", "Moments that are too large can reverse the polarisation's sign, as they do in iron.", "r²SCAN puts the magnetic metals Cr, Fe and Co too low in energy beside many of their compounds, so one that has been made can seem unstable, most of all where that element is among its competing phases.", "In our tests r²SCAN made most magnetic metals' net moments too large, a few by over half. A weak moment can be several times too large, and even a large one may not be real."], "caution": "Some of these results are doubtful; see the notes after them.", "values": {"magnetic_order": "ferrimagnetic", "kind_of_order_is_decided_in_this_method": true, "net_moment_μB_per_formula_unit": 0.23, "magnetisation_T": 0.022, "site_moments_μB": {"Ti2": -0.37, "Fe": 1.38, "Co": 1.33}, "spin_polarisation_at_fermi_level_percent": 7, "list_of_orders": [{"order": "parallel spins on Fe and Co", "energy_meV_per_magnetic_atom": 0}, {"order": "spins opposed in all of the Ti1–Ti1 pairs at 3.01 Å, none of the Co–Fe pairs at 3.01 Å and all of the Fe–Ti1 pairs at 3.35 Å (0.5 μB on Ti)", "energy_meV_per_magnetic_atom": 11.7}, {"order": "spins opposed in all of the Ti1–Ti1 pairs at 3.01 Å, none of the Co–Fe pairs at 3.01 Å and none of the Fe–Ti1 pairs at 3.35 Å (0.2 μB on Ti)", "energy_meV_per_magnetic_atom": 15.1}]}, "structure": {"cell": {"a": 4.25, "c": 13.468}, "sites": [["Ti", "4e", 0, 0, 0.249], ["Ti", "8g", 0, 0.5, 0.1086], ["Fe", "2a", 0, 0, 0], ["Co", "2b", 0, 0, 0.5]], "relaxed_in": "r²SCAN", "starting_structure": "a calculated one from the Alexandria database"}, "ground_state": {"method": "r²SCAN", "program": "dft", "energy_above_hull_meV_per_atom": 48}, "notes_on_the_results": {"notes": ["By their coarse meshes of k-points, the list's energies can be several meV off.", "The sites' moments are largely cancelled by an opposed spin that is spread over the other atoms and between them.", "This is the lowest state found from 17 collinear starts. The list's distances and energies, per Fe or Co atom, are from rougher runs with fewer k-points, on the structure relaxed from parallel spins. With the two compared states relaxed and with the full k-points, the best other state whose large spins aren't parallel lies 11.9 meV per Fe or Co atom higher. The list leaves out further states, from +51 up."]}}